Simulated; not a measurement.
{"formula": "Ce5C6Br3", "space_group": "C2/m", "property": "a calculation that gave no result", "of": {"calculation": "the analysis of the Fermi level"}, "method": {"name": "the analysis of the Fermi level, for the crystal as relaxed in r²SCAN", "program": "dft"}, "notes": ["The remaining notes are on the crystal's structure and ground state.", "r²SCAN leaves the 4f electron of trivalent Ce at the Fermi level, which can make an insulator a metal. A partly filled 4f shell has several states in r²SCAN, and a calculation can end in one that is up to 0.1 eV per atom above the lowest.", "r²SCAN can give a metal moments that are too large, or that the real one lacks, and can choose the wrong order."], "caution": "The crystal's structure or ground state is in some doubt; see the notes after the results.", "structure": {"cell": {"a": 22.606, "b": 3.906, "c": 16.472, "beta": 124.15}, "sites": [["Ce", "4i", 0.0001, 0, 0.3966], ["Ce", "4i", 0.0022, 0, 0.8985], ["Ce", "4i", 0.33, 0, 0.6191], ["Ce", "4i", 0.3344, 0, 0.4004], ["Ce", "4i", 0.3384, 0, 0.8518], ["C", "4i", 0.1281, 0, 0.2308], ["C", "4i", 0.1297, 0, 0.4673], ["C", "4i", 0.1983, 0, 0.2858], ["C", "4i", 0.2002, 0, 0.5169], ["C", "4i", 0.4644, 0, 0.4803], ["C", "4i", 0.4641, 0, 0.9649], ["Br", "4i", 0.1691, 0, 0.0137], ["Br", "4i", 0.1695, 0, 0.7489], ["Br", "4i", 0.4847, 0, 0.2383]], "relaxed_in": "r²SCAN", "starting_structure": "a calculated one from the Materials Project"}, "ground_state": {"method": "r²SCAN", "program": "dft", "energy_above_hull_meV_per_atom": 25, "magnetic_order": "antiferromagnetic", "kind_of_order_is_decided_in_this_method": false}, "notes_on_the_results": {"notes": ["The DFT code has no result, since this run didn't finish.", "The remaining notes are on the crystal's structure and ground state.", "One structure of this formula that might lie lower, Ce₅C₆Br₃ (from the Materials Project, a second form in space group C2/m, with 28 atoms in its primitive cell), went uncalculated, so the energy above the hull may be too low.", "The magnetic order is undecided, since the lowest states are too close to rank with confidence.", "In its magnetic order, a distortion shifts atoms by up to 0.03 Å, which is averaged out in the structure that is given."]}, "run_times": {"this_calculation": ["r²SCAN single point with density of states, with its SCF unconverged (56 atoms, 60 k-points, 270-point k-mesh for the density of states, spin-polarised): 30 min on 16 vCPUs (AMD EPYC).", "r²SCAN single point with density of states, with its SCF unconverged, 2 runs (56 atoms, 140 k-points, 270-point k-mesh for the density of states, spin-polarised): 48 to 62 min each on 32 vCPUs (AMD EPYC).", "r²SCAN single point with density of states (56 atoms, 60 k-points, 270-point k-mesh for the density of states, spin-polarised): 2.2 h on 32 vCPUs (Intel Xeon).", "r²SCAN single point with density of states, out of memory (56 atoms, 140 k-points, 270-point k-mesh for the density of states, spin-polarised): 5 s on 32 vCPUs (AMD EPYC).", "Together these used 137 vCPU-hours."]}}